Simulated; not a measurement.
{"formula": "KBr2F11", "space_group": "I4/mcm", "property": "Bader charges", "method": {"name": "r²SCAN, with Bader's analysis of the density", "program": "our DFT code", "known_error": "In our tests on over 100 crystals, our DFT code's and VASP's mean charges of an element differed by 0.01 e in the median, and by about 0.3 e at most, in perchlorates, where our DFT code's match a calculation with all the electrons."}, "notes": ["Sites are numbered by element in the order of the structure's list, and are given only where an element's atoms differ by 0.05 e or more.", "A Bader charge is not an oxidation state: in a salt it's usually smaller, and in an alloy it also counts how the atoms share the space.", "Our own script averages the atoms' charges, and gives any maximum of the density on a bond between two like atoms of a non-metal or metalloid to those atoms.", "The remaining notes are on the crystal's structure and ground state.", "The gap of a halide in r²SCAN is typically 25 to 35% too narrow, by our tests."], "structure": {"cell": {"a": 9.53, "c": 10.831}, "sites": [["K", "4a", 0, 0, 0.25], ["Br", "8h", 0.1621, 0.6621, 0], ["F", "4d", 0, 0.5, 0], ["F", "8h", 0.2917, 0.7917, 0], ["F", "32m", 0.0747, 0.2323, 0.3801]], "relaxed_in": "r²SCAN", "starting_structure": "a calculated one from the Alexandria database"}, "values": {"mean_charges_e": {"K": 0.94, "Br": 2.51, "F": -0.54}, "charges_of_unlike_sites_e": {"F1": -0.61, "F2": -0.47, "F3": -0.55}, "mean_basin_volumes_Å3": {"K": 19.5, "Br": 9.3, "F": 16.0}}, "ground_state": {"method": "r²SCAN", "program": "our DFT code", "energy_above_hull_meV_per_atom": 11, "magnetic_order": "none"}, "notes_on_the_results": {"notes": ["The basins leave out 13% of the cell, where the density is under 0.001 electrons per bohr³."]}, "run_times": {"this_property": ["Our DFT code, r²SCAN single point with Bader charges (28 atoms, 5×5×5 k-mesh): 19 s on 16 vCPUs (Intel Xeon)."]}}